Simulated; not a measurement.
{"formula": "Ba6Al4(B6O13)(B6O14)(BO3)2", "space_group": "P-1", "property": "the band gap in LAK, TASK, mTASK or HLE17, semilocal stand-ins for a hybrid", "method": {"name": "a meta-GGA made for gaps, starting from the crystal as relaxed in r²SCAN", "program": "VASP 6.6.1", "settings": {"functional": "LAK"}, "run_in": "LAK", "in_general": "Each meta-GGA is self-consistent on the ground state's structure and magnetic order, without spin–orbit coupling. Against measured gaps, our mean signed errors for s–p semiconductors and for insulators over 4.5 eV were: TASK +0.1 and −0.5 eV, mTASK +0.4 and +0.5, LAK −0.2 and −2.4, HLE17 −0.3 and −1.7, and r²SCAN −0.6 and −2.5. All were low for oxides with empty d shells, and TASK averaged −0.7 in oxides and fluorides. VASP gives the levels, and our own scripts find the band edges. Any check in GPAW calls Libxc through a wrapper of our own for LAK and HLE17, and makes some of its PAW files afresh."}, "values": {"band_gap_in_LAK_in_eV": 4.96, "excess_of_the_least_direct_gap_over_the_band_gap_in_LAK_in_eV": 0}, "structure": {"cell": {"a": 7.025, "b": 13.926, "c": 14.756, "alpha": 86.63, "beta": 89.01, "gamma": 83.52}, "sites": [["Ba", "2i", 0.0434, 0.1458, 0.243], ["Ba", "2i", 0.0521, 0.6397, 0.242], ["Ba", "2i", 0.2097, 0.9046, 0.4536], ["Ba", "2i", 0.2162, 0.4083, 0.4529], ["Ba", "2i", 0.4271, 0.8863, 0.1751], ["Ba", "2i", 0.438, 0.3908, 0.1716], ["Al", "2i", 0.0503, 0.5923, 0.9662], ["Al", "2i", 0.0616, 0.1788, 0.9576], ["Al", "2i", 0.281, 0.6422, 0.627], ["Al", "2i", 0.288, 0.1408, 0.6279], ["B", "2i", -0.0019, 0.6094, 0.7705], ["B", "2i", 0.0096, 0.1152, 0.7738], ["B", "2i", 0.1562, 0.6714, 0.4452], ["B", "2i", 0.16, 0.1696, 0.447], ["B", "2i", 0.2302, 0.3666, 0.9333], ["B", "2i", 0.2541, 0.862, 0.9246], ["B", "2i", 0.4139, 0.4459, 0.6482], ["B", "2i", 0.4189, 0.1178, 0.0348], ["B", "2i", 0.4252, 0.6256, 0.0351], ["B", "2i", 0.4273, 0.9446, 0.6485], ["B", "2i", 0.4288, 0.7238, 0.3392], ["B", "2i", 0.429, 0.227, 0.339], ["B", "2i", 0.4746, 0.373, 0.8033], ["B", "2i", 0.4972, 0.1267, 0.1995], ["O", "2i", 0.0463, 0.3658, 0.1408], ["O", "2i", 0.0475, 0.8447, 0.143], ["O", "2i", 0.07, 0.8566, 0.947], ["O", "2i", 0.0699, 0.5941, 0.4249], ["O", "2i", 0.0786, 0.0921, 0.4226], ["O", "2i", 0.0797, 0.303, 0.9643], ["O", "2i", 0.0938, 0.9489, 0.2615], ["O", "2i", 0.1087, 0.4495, 0.2709], ["O", "2i", 0.117, 0.4607, 0.9501], ["O", "2i", 0.1441, 0.655, 0.7269], ["O", "2i", 0.1655, 0.1519, 0.7315], ["O", "2i", 0.1634, 0.1963, 0.5356], ["O", "2i", 0.1719, 0.7016, 0.5319], ["O", "2i", 0.227, 0.729, 0.3738], ["O", "2i", 0.2337, 0.2309, 0.3798], ["O", "2i", 0.2873, 0.6253, 0.9725], ["O", "2i", 0.2947, 0.1172, 0.9662], ["O", "2i", 0.2919, 0.3504, 0.8413], ["O", "2i", 0.3101, 0.8588, 0.8356], ["O", "2i", 0.3425, 0.5225, 0.593], ["O", "2i", 0.3514, 0.0209, 0.5947], ["O", "2i", 0.3724, 0.1033, 0.1245], ["O", "2i", 0.3953, 0.5989, 0.1253], ["O", "2i", 0.3912, 0.8717, 0.9898], ["O", "2i", 0.3981, 0.3504, 0.9942], ["O", "2i", 0.4062, 0.2103, 0.2412], ["O", "2i", 0.4203, 0.707, 0.2416], ["O", "2i", 0.4436, 0.8539, 0.6162], ["O", "2i", 0.4511, 0.3569, 0.6123], ["O", "2i", 0.4465, 0.4587, 0.7379], ["O", "2i", 0.4863, 0.9581, 0.7353], ["O", "2i", 0.495, 0.8162, 0.3526], ["O", "2i", 0.4997, 0.6816, 0.6516]], "relaxed_in": "r²SCAN", "starting_structure": "a measured one from the Crystallography Open Database"}, "notes_on_the_results": {"notes": ["Band gap in LAK, by VASP, on the structure that r²SCAN gave: 4.96 eV, direct, at Γ.", "Band gap in r²SCAN itself, by our DFT code in the ground state: 5.14 eV, direct, at Γ."]}, "run_times": {"this_calculation": ["VASP, LAK ground state and band-edge search (114 atoms, 8 k-points): 3.6 h on 60 vCPUs (Intel Xeon)."]}}